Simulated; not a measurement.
{"series": "Si3H8* + Br* → SiH3SiH2SiH2* + HBr* on tetragonal WSi₂(112)", "what_changes": "the layer that covers the face", "about": "These values are gathered from the members' own records, and the series may have further members that aren't given here. A pair of members is compared in the methods that have both. The methods disagree on it if two put it in opposite orders, each by more than any stated margin, and it's otherwise too close to tell if one is within that margin. Signs are counted likewise. A percentage is null where the mean size is within the margin. Agreement between methods doesn't show that they're right.", "quantities": [{"quantity": "the top above the reactants, in eV", "methods_and_checks": ["Plane-wave PAW DFT. rev-vdW-DF2 made the structures and vibrations, from starts that learned potentials proposed, and r²SCAN+rVV10, optB88-vdW and RPBE are single points on those structures. optB88-vdW is close kin to rev-vdW-DF2, so their agreement shows little. RPBE has no dispersion, so it binds large fragments too weakly, to the slab and to each other. A star marks what is adsorbed. Energies are electronic, with no zero-point energy unless they say so. PET-MAD ran with D3 dispersion. A covered cell keeps its whole layer, and no barrier to getting through that is counted. Against 15 barriers of small molecules on Ru, Rh, Ir and NiAl, derived from measurements (three are those of functionals that match molecular beams, one of them RPBE), the mean absolute error was 0.41 eV (46% of the mean size) in rev-vdW-DF2, 0.50 (55%) in r²SCAN+rVV10, 0.35 (39%) in optB88-vdW and 0.16 (18%) in RPBE. On average rev-vdW-DF2 put the 7 from the gas 0.56 eV (77%) too low, the 5 splittings on the surface 0.29 eV (31%) too low and the 3 recombinations 0.28 eV (22%) too high. In rev-vdW-DF2, 29 differences between them of over 0.2 eV (0.87 on average) were 58% off, and 86% had the right sign. So rev-vdW-DF2 missed our pass mark (0.2 eV and 25%, with differences under 50% off and 85% right in sign). RPBE met it. Trends between faces are barely tested. No measured case had a halogen, a precursor or a large ligand, or was on Mo or a silicide. That check is of clean faces. Among spectators only two values were checked, water's binding among O on Ru and CO's barrier to burning among O on Rh (with 0.44 of a layer, against the measured 0.5), and the mean absolute error was 0.18 eV (20% of the mean size) in rev-vdW-DF2, 0.33 (37%) in r²SCAN+rVV10, 0.18 (21%) in optB88-vdW and 0.27 (30%) in RPBE. These are too few for a pass."], "members": [{"member": "none", "rev-vdW-DF2": 1.3, "r²SCAN+rVV10": 1.36, "optB88-vdW": 1.39, "RPBE": 1.56}, {"member": "Br*, 8 in the cell, or 6.4 a nm²", "note": "Its own record lists doubts. ", "rev-vdW-DF2": 2.25, "r²SCAN+rVV10": 2.49, "optB88-vdW": 2.35, "RPBE": 2.96}], "agreement": {"margin": 0.05, "all methods but RPBE": {"on_each_member's_sign": {"agree": 2, "disagree": 0}, "on_each_pair's_order": {"agree": 1, "disagree": 0}}, "all methods": {"on_each_member's_sign": {"agree": 2, "disagree": 0}, "on_each_pair's_order": {"agree": 1, "disagree": 0}}, "r²SCAN+rVV10 against rev-vdW-DF2": {"on_each_member's_sign": {"agree": 2, "disagree": 0}, "on_each_pair's_order": {"agree": 1, "disagree": 0}, "mean_difference": 0.15, "mean_absolute_difference_as_percent_of_the_mean_size": 8.5, "mean_absolute_difference_in_changes_between_members_as_percent_of_their_mean_size": 18.9}, "optB88-vdW against rev-vdW-DF2": {"on_each_member's_sign": {"agree": 2, "disagree": 0}, "on_each_pair's_order": {"agree": 1, "disagree": 0}, "mean_difference": 0.095, "mean_absolute_difference_as_percent_of_the_mean_size": 5.4, "mean_absolute_difference_in_changes_between_members_as_percent_of_their_mean_size": 1.1}, "RPBE against rev-vdW-DF2": {"on_each_member's_sign": {"agree": 2, "disagree": 0}, "on_each_pair's_order": {"agree": 1, "disagree": 0}, "mean_difference": 0.485, "mean_absolute_difference_as_percent_of_the_mean_size": 27.3, "mean_absolute_difference_in_changes_between_members_as_percent_of_their_mean_size": 47.4}}}]}